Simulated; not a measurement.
{"subject": "Segregation of Cu in place of Co to the Σ5 (310)[001] symmetric tilt boundary of CoSi2 (fluorite)", "series": ["Guests in place of Co at the Σ5 (310)[001] symmetric tilt boundary of CoSi2 (fluorite), in which the guest changes", "Cu in place of Co at the grain boundaries of CoSi2 (fluorite), in which the boundary changes"], "method": "Plane-wave PAW r²SCAN, at a cutoff of 510 eV, with no spin–orbit coupling, zero-point energy or entropy. The periodic cell has 174 sites and one guest for every 0.89 nm² of the boundary, 8.4 Å from its images. Its size is fixed, and its second boundary, whose atoms are held, is 12.4 Å away. The learned potential PET-MAD proposed forms at the boundary from 78 starts. r²SCAN relaxed 7 of those forms, mostly the likeliest to be lowest. The perfect crystal, in a cell of 96 sites, was searched likewise. Throughout, the perfect crystal included, the guest replaces one Co atom. It may prefer another sort of site, which isn't compared here. A guest beside a vacancy wasn't tried, and a large one may lie lower there. Relaxations ran to 0.015 eV/Å, looser than the program's default, on 4 k-points with a Gaussian smearing of 0.25 eV. Each energy is a single point on 26 k-points, at a smearing of 0.15 eV, with a search for lower electronic states, extrapolated to no smearing. In those the program solves a few k-points and interpolates to the rest, which isn't its default, and the search's trials take a coarser mesh. The other cells' meshes are about as dense. The other methods are such single points on r²SCAN's lowest structures, scaled to their own volume of CoSi2: PBEsol (390 eV, lengths × 0.9993) and RPBE (390 eV, lengths × 1.0144). Neighbours are an element's atoms up to 1.25 times as far as its nearest. A segregation energy is a form's energy less that of the guest's lowest form in the perfect crystal, so a negative one means that the boundary binds it. Whether the guest would dissolve or precipitate isn't tested.", "known_errors": "In our tests on 6 cases in conducting compounds, twice the area moved the lowest segregation energy by 0.03 eV on average (3% of the mean size, and at most 0.05 eV), and the change in the work of separation by 0.02 eV on average (2% of the mean size, and at most 0.03 eV). Harder searches on other potentials found a form over 0.05 eV lower, in the bulk or at the boundary, in 1 of 20 random cases, and on the faces in 1 of 20. The wider cells were of NiAl, RuAl and TiN, the searches were in those, ZrN and TaN, and neither had a silicide or an antisite. ", "lab_check": "Too few measurements could be compared to pass or fail our segregation energies in conducting compounds. Against the only one, a loosely measured free energy in NiAl, r²SCAN bound the guest too strongly, by 438% of the measured size.", "clean_boundary": {"method": "r²SCAN", "crystal": "fluorite", "sigma": 5, "disorientation_deg": 36.87, "energy_J_m2": 1.29, "excess_volume_A": 0.22, "work_of_separation_J_m2": 3.41, "roomiest_hole_radius_A": 2.49, "roomiest_hole_radius_in_the_bulk_A": 2.3, "repeat_in_coincidence_cells": 2, "found_by": "A search of 6,984 trials on interatomic potentials, ranked by the learned PET-MAD, varied the grains' slide, the boundary's number of atoms and its repeat, at the crystal's composition. r²SCAN relaxed the lowest candidates, and this is the lowest of those that ended soundly, or the simplest that ties with it. Another form lies within 3% of its energy."}, "in_the_perfect_crystal": [{"form": "in place of Co", "r²SCAN": {"site_without_the_guest": {"neighbours": "8 Si at a mean 2.30 Å", "Voronoi_volume_A3": 10.6}, "guest_to_neighbours_A": {"Si": [2.37, 2.37, 2.37, 2.37, 2.37, 2.37, 2.38, 2.38]}, "guest_Voronoi_volume_A3": 11.6, "largest_move_of_the_host_A": 0.08, "guest_Bader_charge_e": -0.86}}], "at_the_boundary": [{"form": "in place of Co, 0.2 Å from the plane", "such_places_per_nm2": 1.12, "r²SCAN": {"site_without_the_guest": {"neighbours": "6 Si at a mean 2.44 Å and 4 Co at a mean 2.58 Å", "Voronoi_volume_A3": 12.4}, "guest_to_neighbours_A": {"Si": [2.42, 2.42, 2.47, 2.51, 2.52, 2.88], "Co": [2.51, 2.56, 2.59, 2.65]}, "guest_Voronoi_volume_A3": 13.6, "largest_move_of_the_host_A": 0.19, "guest_Bader_charge_e": -0.02, "segregation_energy_eV": -0.77}}, {"form": "in place of Co, 0.5 Å from the plane (the roomiest site)", "such_places_per_nm2": 1.12, "r²SCAN": {"site_without_the_guest": {"neighbours": "6 Si at a mean 2.31 Å and 3 Co at a mean 2.86 Å", "Voronoi_volume_A3": 12.8}, "guest_to_neighbours_A": {"Si": [2.33, 2.37, 2.38, 2.44, 2.47, 2.49], "Co": [2.54, 2.91, 3.02]}, "guest_Voronoi_volume_A3": 13.9, "largest_move_of_the_host_A": 0.13, "guest_Bader_charge_e": -0.22, "segregation_energy_eV": -0.32}}, {"form": "in place of Co, 2.0 Å from the plane", "such_places_per_nm2": 1.12, "r²SCAN": {"site_without_the_guest": {"neighbours": "7 Si at a mean 2.30 Å and 2 Co at a mean 2.76 Å", "Voronoi_volume_A3": 10.9}, "guest_to_neighbours_A": {"Si": [2.31, 2.32, 2.35, 2.37, 2.4, 2.46, 2.51], "Co": [2.47, 2.98]}, "guest_Voronoi_volume_A3": 11.9, "largest_move_of_the_host_A": 0.14, "guest_Bader_charge_e": -0.59, "segregation_energy_eV": -0.09}}, {"form": "in place of Co, 1.2 Å from the plane", "such_places_per_nm2": 1.12, "r²SCAN": {"site_without_the_guest": {"neighbours": "7 Si at a mean 2.35 Å and 2 Co at a mean 2.56 Å", "Voronoi_volume_A3": 11.5}, "guest_to_neighbours_A": {"Si": [2.28, 2.31, 2.35, 2.35, 2.49, 2.58, 2.65], "Co": [2.45, 2.59]}, "guest_Voronoi_volume_A3": 12.5, "largest_move_of_the_host_A": 0.11, "guest_Bader_charge_e": -0.44, "segregation_energy_eV": -0.04}}, {"form": "in place of Co, 2.0 Å from the plane", "such_places_per_nm2": 1.12, "r²SCAN": {"site_without_the_guest": {"neighbours": "7 Si at a mean 2.29 Å and 1 Co at a mean 2.61 Å", "Voronoi_volume_A3": 10.9}, "guest_to_neighbours_A": {"Si": [2.31, 2.33, 2.36, 2.39, 2.42, 2.42, 2.47], "Co": [2.52]}, "guest_Voronoi_volume_A3": 12.2, "largest_move_of_the_host_A": 0.2, "guest_Bader_charge_e": -0.6, "segregation_energy_eV": -0.04}}, {"form": "in place of Co, 1.3 Å from the plane", "such_places_per_nm2": 1.12, "r²SCAN": {"site_without_the_guest": {"neighbours": "7 Si at a mean 2.30 Å and 2 Co at a mean 2.50 Å", "Voronoi_volume_A3": 10.7}, "guest_to_neighbours_A": {"Si": [2.31, 2.32, 2.35, 2.35, 2.35, 2.48, 2.51], "Co": [2.47, 2.49]}, "guest_Voronoi_volume_A3": 11.6, "largest_move_of_the_host_A": 0.14, "guest_Bader_charge_e": -0.53, "segregation_energy_eV": 0.09}}, {"form": "in place of Co, 2.8 Å from the plane (the tightest site)", "such_places_per_nm2": 1.12, "r²SCAN": {"site_without_the_guest": {"neighbours": "8 Si at a mean 2.30 Å", "Voronoi_volume_A3": 10.5}, "guest_to_neighbours_A": {"Si": [2.35, 2.35, 2.36, 2.37, 2.39, 2.39, 2.39, 2.4]}, "guest_Voronoi_volume_A3": 11.6, "largest_move_of_the_host_A": 0.11, "guest_Bader_charge_e": -0.84, "segregation_energy_eV": 0.37}}], "lowest_form": {"segregation_energy_eV": {"r²SCAN": -0.77, "PBEsol": -0.73, "RPBE": -0.74}, "agreement": "The methods agree on the sign. In r²SCAN, PBEsol and RPBE the boundary binds the guest. They span 0.04 eV, or 5% of the largest."}, "cohesion": {"method": "The cell is parted at a weak cut, though not the weakest, by 13 Å of vacuum, with a dipole correction, and relaxed. The change in the work of separation is the guest's energy on the faces less that in its lowest form at the boundary (Rice and Wang's measure), so a positive one strengthens it and a negative one embrittles it. This is ideal brittle parting, with no plasticity, and it matters only as far as the guest gathers there. r²SCAN relaxed 5 of the potential's forms on the faces.", "lab_check": "Too few measurements could be compared to pass or fail our changes to cohesion in conducting compounds. r²SCAN had the right sign for 0 of 2 guests that mechanical tests find to strengthen NiAl's boundaries, or for 2 of 2 with the guest left where the cut finds it. No other compound was checked.", "doubts": ["Some of these results are doubtful; see the notes after them."], "with_the_guest_in_its_lowest_form_on_or_just_under_either_face": {"form": "in place of Co, 0.3 Å beneath the outermost plane of a face that ends in Co and Si, though open to the vacuum", "r²SCAN": {"site_without_the_guest": {"neighbours": "4 Si at a mean 2.26 Å"}, "guest_to_neighbours_A": {"Si": [2.32, 2.34, 2.34, 2.35]}, "largest_move_of_the_host_A": 0.17, "guest_Bader_charge_e": -0.28, "change_in_work_function_eV": 0.06, "segregation_energy_eV": -1.28}, "change_in_work_of_separation_eV_per_guest": {"r²SCAN": -0.51, "PBEsol": -0.6, "RPBE": -0.56}, "at_this_coverage": {"r²SCAN": {"J_m2": -0.09, "percent_of_the_clean_work": -2.7}}, "agreement": "The methods agree on the sign. In r²SCAN, PBEsol and RPBE it lowers the work of this parting, which may not be the easiest. They span 0.09 eV, or 15% of the largest."}, "with_the_guest_left_where_that_cut_finds_it": {"form": "in place of Co, 0.7 Å beneath the outermost plane of a face that ends in Si, though open to the vacuum", "r²SCAN": {"site_without_the_guest": {"neighbours": "6 Si at a mean 2.48 Å and 2 Co at a mean 2.45 Å"}, "guest_to_neighbours_A": {"Si": [2.38, 2.45, 2.45, 2.45, 2.77, 2.84], "Co": [2.45, 2.47]}, "largest_move_of_the_host_A": 0.18, "guest_Bader_charge_e": -0.01, "change_in_work_function_eV": 0.0, "segregation_energy_eV": -1.12}, "change_in_work_of_separation_eV_per_guest": {"r²SCAN": -0.35, "PBEsol": -0.51, "RPBE": -0.49}, "at_this_coverage": {"r²SCAN": {"J_m2": -0.06, "percent_of_the_clean_work": -1.8}}, "agreement": "The methods agree on the sign. In r²SCAN, PBEsol and RPBE it lowers the work of this parting, which isn't the easiest. They span 0.16 eV, or 31% of the largest."}, "notes_on_the_results": {"doubts": ["In r²SCAN and RPBE, on the faces, the cell without the guest is magnetic, which may be an artefact.", "So its faces are metastable, and the value of a guest that disturbs them is unsure by up to about 0.6 eV."]}}, "structure": {"about": "The lowest form at the boundary, relaxed in r²SCAN, in Å, from the guest outwards. The boundary is normal to z.", "cell": [[10.631, 0.0, 0.0], [0.0, 8.405, 0.0], [0.0, 0.0, 24.816]], "atoms": "Cu 0.00 0.00 0.00; Si 2.34 -0.59 0.14; Si -2.42 -0.03 -0.07; Si 0.55 -2.40 0.17; Co -1.27 -1.86 -1.10; Si 0.23 2.11 1.34; Si 0.22 2.27 -1.08; Co 1.64 0.64 -1.87; Co 1.45 0.35 2.11; Co -1.28 -1.86 1.39; Si 0.17 -1.01 -2.69; Si 0.16 -1.31 3.08; Si -2.57 2.15 1.33; Si -2.59 2.31 -1.08; Si 2.83 1.99 1.30; Si 0.19 1.44 -3.54; Si 2.73 2.49 -1.13; Si -2.57 -1.03 -2.76; Si -3.07 -2.51 0.14; Si 0.13 1.20 3.83; Si 0.12 -3.61 -1.88; Si 2.80 -1.06 -2.79; Co 1.45 3.88 0.21; Co -1.19 3.08 -2.63; Co -3.71 0.28 2.00; Co 4.12 0.91 -0.29; Si 2.76 -1.33 2.95; Si -2.54 -1.33 3.15; Co -1.18 2.91 2.89; Si 0.10 -3.76 2.14; Co -3.95 0.61 -1.82; Co 4.10 -1.65 -0.98; Co -1.19 -0.20 -4.36; Si -2.56 1.44 -3.55; Co 1.47 -2.77 -3.50; Si -2.48 1.19 3.81; Si 2.80 -3.46 -1.72; Si -2.50 -3.61 -1.92; Si -4.77 -0.64 0.12; Si 2.84 1.50 -3.59; Si 4.09 -2.33 1.11; Si 2.77 1.16 3.81; Co -1.18 -0.48 4.74; Si -2.50 -3.77 2.15; Co 1.49 -3.05 3.81; Si 2.72 -4.00 2.13; Co -3.87 3.81 0.23; Si 0.15 -1.90 -5.21; Si -5.18 1.95 1.30; Si -5.12 2.46 -1.14; Co 4.15 2.80 2.96; Co 1.48 2.31 -5.22; Si 0.12 3.97 -4.37; Co 4.13 3.27 -2.70; Co -3.87 -2.78 -3.51; Si 0.15 -2.19 5.51; Si 0.13 3.70 4.66; Si -5.19 -1.06 -2.76; Co 1.46 2.02 5.49; Si -5.12 -1.33 2.92; Co 4.14 -0.20 -4.44; Si 0.15 0.61 -6.04; Si -2.52 -1.91 -5.20; Co 4.15 -0.52 4.57; Si 2.79 -1.90 -5.24; Co -3.87 -3.05 3.82; Si 0.16 0.35 6.38; Si -2.51 3.96 -4.39; Si -5.10 1.14 3.78; Si -2.51 -2.20 5.52; Si -2.50 3.70 4.67; Si -5.20 -3.46 -1.72; Si -5.20 1.50 -3.58; Si 2.82 -2.19 5.48; Si 2.82 3.68 4.66; Si 2.79 4.00 -4.41; Si -2.53 0.60 -6.05; Si 2.79 0.62 -6.11; Si -5.10 -3.99 2.13; Si -2.52 0.34 6.39; Si 2.81 0.31 6.28; Co -3.85 2.30 -5.24; Co -3.82 2.01 5.48; Co -1.19 -3.58 -6.06; Co 1.45 -1.06 -6.94; Co 1.48 -1.35 7.18; Co -1.18 -3.88 6.36; Si 0.14 3.14 -6.89; Si -5.17 -1.91 -5.24; Si 0.16 2.86 7.22; Si -5.17 -2.20 5.50; Si -5.18 3.66 4.66; Si -5.17 3.99 -4.42; Co -1.19 1.42 -7.70; Co -3.83 -1.08 -6.92; Si -2.52 3.13 -6.92; Si -5.17 0.63 -6.12; Si 2.81 3.14 -6.90; Si -5.16 0.31 6.30; Si -2.51 2.85 7.22; Co 4.13 -3.59 -6.09; Si 2.81 2.85 7.17; Si 0.13 -2.75 -7.76; Co -1.18 1.16 8.09; Co -3.85 -1.37 7.18; Co 4.14 -3.88 6.33; Si 0.14 -3.01 8.04; Si -2.50 -2.75 -7.76; Si 0.12 -0.25 -8.60; Si 2.81 -2.73 -7.75; Si 0.20 -0.49 8.87; Co 4.10 1.46 -7.81; Si -2.51 -0.26 -8.59; Si -2.49 -3.02 8.05; Si 2.81 -3.04 7.98; Co 4.12 1.14 7.96; Si 2.74 -0.20 -8.64; Si -5.18 3.13 -6.94; Si -2.57 -0.49 8.86; Si -5.15 2.84 7.18; Si 2.84 -0.56 8.84; Si 0.19 2.28 -9.25; Co 1.51 3.99 -8.58; Si -5.18 -2.74 -7.77; Co 1.53 3.73 8.91; Co -1.18 -1.96 -9.53; Si 0.24 1.98 9.65; Si -2.52 2.24 -9.38; Si -5.14 -3.07 8.00; Si -5.16 -0.22 -8.59; Co -1.18 -2.10 9.78; Si 2.76 2.27 -9.48; Co -3.84 3.99 -8.62; Si -5.22 -0.57 8.82; Si 2.84 1.99 9.66; Si -2.54 1.93 9.81; Co -3.82 3.71 8.93; Co 4.11 -1.88 -9.45; Co 1.34 0.67 -10.42; Co 1.58 0.33 10.60; Co 4.13 -2.36 9.71; Si 0.14 -3.70 -10.27; Si -5.14 2.26 -9.44; Co -3.87 0.59 -10.28; Si -5.18 2.01 9.60; Si 0.22 -1.23 -11.08; Si 0.16 -3.82 10.50; Si -2.46 -3.69 -10.28; Si 2.74 -3.49 -10.29; Co -4.04 0.31 10.53; Si 0.24 -1.38 11.33; Co -1.03 2.78 -11.04; Si -2.56 -1.04 -11.10; Si -2.47 -3.82 10.53; Si 2.80 -1.02 -11.11; Si -2.56 -1.19 11.34; Co -1.05 2.84 11.29; Si 2.76 -1.54 11.26; Si 2.85 -4.03 10.73; Si -5.08 -3.47 -10.30; Si -5.20 -1.06 -11.10; Si -0.12 0.91 12.37; Si -5.10 -1.56 11.27; Co 4.21 2.56 11.45; Si 4.20 3.23 -11.29; Si -5.14 -4.01 10.72; Co 1.52 -2.88 -12.19; Si 2.37 1.57 -12.32; Co -2.46 1.06 12.39; Si 0.75 3.42 -12.27; Co 4.11 0.01 12.12; Si -2.84 3.34 -12.25; Co -3.77 -2.95 -12.22; Si -4.70 1.42 -12.28"}, "run_times": ["relaxations with the learned potential PET-MAD, which propose the guest's sites, 3 runs (96 to 174 atoms): 48 to 472 s each on 16 vCPUs (AMD EPYC, Intel Xeon).", "r²SCAN relaxation, 11 runs (96 to 174 atoms): 69 to 765 s each on 8 vCPUs (AMD EPYC, Intel Xeon).", "r²SCAN single point, with a search for lower electronic states, in the DFT code, 2 runs (96 atoms): 477 to 494 s each on 8 vCPUs (AMD EPYC).", "PBEsol stresses of the perfect crystal, for its lattice, in the DFT code (3 atoms): 6 s on 16 vCPUs (AMD EPYC).", "PBEsol single point, with a search for lower electronic states, in the DFT code, 2 runs (96 atoms): 176 to 219 s each on 8 vCPUs (AMD EPYC).", "RPBE stresses of the perfect crystal, for its lattice, in the DFT code (3 atoms): 6 s on 16 vCPUs (AMD EPYC).", "RPBE single point, with a search for lower electronic states, in the DFT code, 2 runs (96 atoms): 163 to 227 s each on 8 vCPUs (AMD EPYC).", "r²SCAN single point, with a search for lower electronic states, in the DFT code, 2 runs (174 atoms): 43 to 143 s each on one H200.", "r²SCAN single point, with a search for lower electronic states, in the DFT code, 9 runs (174 atoms): 44 to 157 s each on one H100.", "PBEsol single point, with a search for lower electronic states, in the DFT code, 5 runs (174 atoms): 21 to 47 s each on one H100.", "RPBE single point, with a search for lower electronic states, in the DFT code, 5 runs (174 atoms): 25 to 54 s each on one H100.", "r²SCAN relaxation (174 atoms): 28 s on one H200.", "r²SCAN relaxation, 9 runs (174 atoms): 27 to 51 s each on one H100."]}